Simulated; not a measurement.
{"formula": "CaMnSnO4", "space_group": "Imma", "property": "Bader charges", "method": {"name": "r²SCAN+U (U = 1.7 eV on Mn), with Bader's analysis of the density", "program": "our DFT code", "known_error": "In our tests on over 100 crystals, our DFT code's and VASP's mean charges of an element differed by 0.01 e in the median, and by about 0.3 e at most, in perchlorates, where our DFT code's match a calculation with all the electrons."}, "notes": ["A Bader charge is not an oxidation state: in a salt it's usually smaller, and in an alloy it also counts how the atoms share the space.", "Our own script averages the atoms' charges, and gives any maximum of the density on a bond between two like atoms of a non-metal or metalloid to those atoms.", "The values leave out spin–orbit coupling.", "The remaining notes are on the crystal's structure and ground state.", "In our tests on oxides of divalent Mn or Ni, the gap in r²SCAN with a U was mostly too narrow, by up to 1.8 eV.", "r²SCAN+U can choose the wrong magnetic order, or give one to a crystal that really has none."], "values": {"mean_charges_e": {"Ca": 1.58, "Mn": 1.52, "Sn": 2.51, "O": -1.4}, "mean_basin_volumes_Å3": {"Ca": 13.7, "Mn": 10.6, "Sn": 10.2, "O": 15.3}}, "structure": {"cell": {"a": 6.379, "b": 6.423, "c": 9.354}, "sites": [["Ca", "4e", 0, 0.25, 0.613], ["Mn", "4a", 0, 0, 0], ["Sn", "4c", 0.25, 0.25, 0.25], ["O", "8h", 0, 0.0333, 0.2446], ["O", "8i", 0.2288, 0.25, 0.0323]], "relaxed_in": "r²SCAN+U (U = 1.7 eV on Mn)", "starting_structure": "a calculated one from the Alexandria database"}, "ground_state": {"method": "r²SCAN+U", "program": "our DFT code", "energy_above_hull_meV_per_atom": 52, "magnetic_order": "antiferromagnetic"}, "run_times": {"this_property": ["Our DFT code, r²SCAN+U single point with Bader charges (28 atoms, 100 k-points, spin-polarised): 29 s on 16 vCPUs (AMD EPYC)."]}}